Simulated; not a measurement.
{"formula": "Hf2Ir3Si", "space_group": "R-3m", "property": "Bader charges", "method": {"name": "r²SCAN, with Bader's analysis of the density", "program": "our DFT code", "known_error": "In our tests on over 100 crystals, our DFT code's and VASP's mean charges of an element differed by 0.01 e in the median, and by about 0.3 e at most, in perchlorates, where our DFT code's match a calculation with all the electrons."}, "notes": ["A Bader charge is not an oxidation state: in a salt it's usually smaller, and in an alloy it also counts how the atoms share the space.", "Our own script averages the atoms' charges, and gives any maximum of the density on a bond between two like atoms of a non-metal or metalloid to those atoms.", "Electrons between the atoms, as in an electride, count as an atom's unless the density has a maximum there.", "The values leave out spin–orbit coupling."], "structure": {"cell": {"a": 5.331, "c": 11.657}, "sites": [["Hf", "6c", 0, 0, 0.3725], ["Ir", "9d", 0.5, 0, 0.5], ["Si", "3a", 0, 0, 0]], "relaxed_in": "r²SCAN", "starting_structure": "a calculated one from the Alexandria database"}, "values": {"mean_charges_e": {"Hf": 1.75, "Ir": -1.44, "Si": 0.83}, "mean_basin_volumes_Å3": {"Hf": 13.0, "Ir": 19.7, "Si": 10.5}}, "ground_state": {"method": "r²SCAN", "program": "our DFT code", "energy_above_hull_meV_per_atom": 65, "magnetic_order": "none"}, "run_times": {"this_property": ["Our DFT code, r²SCAN single point with Bader charges (6 atoms, 10×10×10 k-mesh): 20 s on 4 vCPUs (AMD EPYC)."]}}